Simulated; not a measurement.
{"formula": "Hf3CoAl3Si2", "space_group": "P-62m", "property": "orbital make-up of the electronic states", "method": {"name": "r²SCAN, with Löwdin's projections of the states", "program": "our DFT code", "known_error": "In our tests on 61 crystals, our DFT code and VASP agreed within 0.05 eV on a centre and 1 point on a share nine times in ten, but another choice of orbitals often changes a share by 10 to 60% of itself, and typically moves a centre by 0.1 eV, or by 0.3 for an early metal's d and 0.7 for a metal's p."}, "notes": ["Our DFT code projects the states on free atoms' orbitals, made orthogonal by Löwdin's method, and our own script averages over energy, so counts and shares are approximate.", "A shell's centre is the mean energy of the middle 80% of its filled states, over all its element's atoms, and its marks are the means around their 10% and 90% points. Its count includes its share of the bonds, so a formally empty shell has one too.", "Energies are from the Fermi level, and states are counted down to −12 eV, or −17 for Hf 5d, Al 3p and Si 3p. A shell may have gaps between its marks, so its centre is a mean and needn't be a level. Weight in a distant band can pull a mark far out, and the centre too.", "Densities of states are of both spins, and are converged to about 5%, except beside narrow peaks and in dips. Those at the Fermi level are averaged over about 0.1 eV, so beside a steep edge they take in its tail.", "The rest of the states lies in shells that aren't named, such as most elements' outer s, or in no orbital, as between the atoms. Most metals' empty p shells aren't projected on, so their neighbours' counts and shares take in part of that weight.", "These states are calculated without spin–orbit coupling, which would split Hf 5d.", "The remaining notes are on the crystal's structure and ground state.", "r²SCAN puts the magnetic metals Cr, Fe and Co too low in energy beside many of their compounds, so one that has been made can seem unstable, most of all where that element is among its competing phases.", "r²SCAN can give a metal moments that are too large, or that the real one lacks, and can choose the wrong order."], "values": {"filled_shells": {"Hf 5d": {"electrons_per_atom": 3.2, "centre_eV": -2.86, "lower_mark_eV": -7.0, "upper_mark_eV": -0.4}, "Co 3d": {"electrons_per_atom": 8.0, "centre_eV": -2.27, "lower_mark_eV": -3.7, "upper_mark_eV": -1.1}, "Al 3p": {"electrons_per_atom": 2.3, "centre_eV": -4.25, "lower_mark_eV": -8.9, "upper_mark_eV": -1.2}, "Si 3p": {"electrons_per_atom": 3.0, "centre_eV": -3.97, "lower_mark_eV": -7.0, "upper_mark_eV": -1.8}}, "states_at_the_fermi_level_per_eV_per_atom": 0.43, "mean_states_per_eV_per_atom_in_ranges_from_the_fermi_level": {"−1.5 to 0 eV": 0.41, "−0.3 to 0 eV": 0.5, "0 to 0.3 eV": 0.51, "0 to 1.5 eV": 0.48}, "shares_at_the_fermi_level_percent": {"Hf 5d": 61, "Co 3d": 14, "Al 3p": 10, "Si 3p": 3, "the rest": 11}, "states_at_the_fermi_level_per_eV_per_atom_of_its_element": {"Hf 5d": 0.79, "Co 3d": 0.55, "Al 3p": 0.13, "Si 3p": 0.068}}, "structure": {"cell": {"a": 6.585, "c": 3.829}, "sites": [["Hf", "3f", 0.3965, 0, 0], ["Co", "1a", 0, 0, 0], ["Al", "3g", 0.7616, 0, 0.5], ["Si", "2d", "1/3", "2/3", 0.5]], "relaxed_in": "r²SCAN", "starting_structure": "a calculated one from the Alexandria database"}, "ground_state": {"method": "r²SCAN", "program": "our DFT code", "energy_above_hull_meV_per_atom": 42, "magnetic_order": "ferromagnetic"}, "notes_on_the_results": {"notes": ["Within 1.5 eV of the Fermi level the density of states, per eV and atom and averaged over about 0.1 eV, is highest (0.95) at the lower end of that range. Within 1.5 eV of the Fermi level it is lowest (0.23) at −1.00 eV."]}, "run_times": {"this_property": ["Our DFT code, r²SCAN single point with density of states (9 atoms, 324 k-points, 2,448-point k-mesh for the density of states, spin-polarised): 57 s on 16 vCPUs (AMD EPYC)."]}}